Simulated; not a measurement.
{"formula": "TaMnB", "space_group": "Pmma", "property": "orbital make-up of the electronic states", "method": {"name": "r²SCAN, with Löwdin's projections of the states", "program": "our DFT code", "known_error": "In our tests on 61 crystals, our DFT code and VASP agreed within 0.05 eV on a centre and 1 point on a share nine times in ten, but another choice of orbitals often changes a share by 10 to 60% of itself, and typically moves a centre by 0.1 eV, or by 0.3 for an early metal's d and 0.7 for a metal's p."}, "notes": ["Our DFT code projects the states on free atoms' orbitals, made orthogonal by Löwdin's method, and our own script averages over energy, so counts and shares are approximate.", "A shell's centre is the mean energy of the middle 80% of its filled states, over all its element's atoms, and its marks are the means around their 10% and 90% points. Its count includes its share of the bonds, so a formally empty shell has one too.", "Energies are from the Fermi level, and states are counted down to −12 eV, or −17 for Ta 5d and B 2p. A shell may have gaps between its marks, so its centre is a mean and needn't be a level. Weight in a distant band can pull a mark far out, and the centre too.", "Densities of states are of both spins, and are converged to about 5%, except beside narrow peaks and in dips. Those at the Fermi level are averaged over about 0.1 eV, so beside a steep edge they take in its tail.", "The rest of the states lies in shells that aren't named, such as most elements' outer s, or in no orbital, as between the atoms. Most metals' empty p shells aren't projected on, so their neighbours' counts and shares take in part of that weight.", "These states are calculated without spin–orbit coupling, which would split Ta 5d.", "The remaining notes are on the crystal's structure and ground state.", "r²SCAN can give a metal moments that are too large, or that the real one lacks, and can choose the wrong order."], "caution": "The crystal's structure or ground state is in some doubt; see the notes after the results.", "values": {"filled_shells": {"Ta 5d": {"electrons_per_atom": 3.9, "centre_eV": -3.23, "lower_mark_eV": -7.0, "upper_mark_eV": -1.2}, "Mn 3d": {"electrons_per_atom": 5.9, "centre_eV": -1.99, "lower_mark_eV": -4.3, "upper_mark_eV": -0.5}, "B 2p": {"electrons_per_atom": 2.7, "centre_eV": -4.01, "lower_mark_eV": -7.0, "upper_mark_eV": -1.7}}, "states_at_the_fermi_level_per_eV_per_atom": 0.3, "mean_states_per_eV_per_atom_in_ranges_from_the_fermi_level": {"−1.5 to 0 eV": 0.69, "−0.3 to 0 eV": 0.43, "0 to 0.3 eV": 0.29, "0 to 1.5 eV": 0.54}, "shares_at_the_fermi_level_percent": {"Mn 3d": 75, "Ta 5d": 16, "B 2p": 6, "the rest": 3}, "states_at_the_fermi_level_per_eV_per_atom_of_its_element": {"Ta 5d": 0.14, "Mn 3d": 0.68, "B 2p": 0.055}}, "structure": {"cell": {"a": 10.504, "b": 3.084, "c": 6.098}, "sites": [["Ta", "2e", 0.25, 0, 0.1447], ["Ta", "4i", 0.0475, 0, 0.7579], ["Mn", "2f", 0.25, 0.5, 0.7949], ["Mn", "4j", 0.1263, 0.5, 0.425], ["B", "2e", 0.25, 0, 0.5487], ["B", "4j", 0.0862, 0.5, 0.0501]], "relaxed_in": "r²SCAN", "starting_structure": "a calculated one from the Alexandria database"}, "ground_state": {"method": "r²SCAN", "program": "our DFT code", "energy_above_hull_meV_per_atom": 37, "magnetic_order": "ferromagnetic", "kind_of_order_is_decided_in_this_method": false}, "notes_on_the_results": {"notes": ["Within 1.5 eV of the Fermi level the density of states, per eV and atom and averaged over about 0.1 eV, is highest (1.04) at +1.30 eV. Within 1.5 eV of the Fermi level it is lowest (0.27) at +0.45 eV.", "The remaining notes are on the crystal's structure and ground state.", "Another structure of this formula, one built by analogy with a form of TaFeB, in space group P-62m, lies 18 meV per atom below the crystal.", "The magnetic order is undecided, since the lowest states are too close to rank with confidence."]}, "run_times": {"this_property": ["Our DFT code, r²SCAN single point with density of states (18 atoms, 288 k-points, 1,617-point k-mesh for the density of states, spin-polarised): 2.6 min on 16 vCPUs (Intel Xeon)."]}}